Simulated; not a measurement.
{"formula": "Sr2YAgSe4", "space_group": "P2/m", "property": "relaxed structure and formation energy", "method": {"name": "r²SCAN+rVV10", "program": "dft"}, "notes": ["A learned potential took the relaxation's first steps, and DFT finished it. No distortion of lower symmetry was looked for, except any that an order of spins or orbitals brings, so the crystal may be unstable against one.", "The hull is built from a list of measured and predicted phases of these elements, in the same method. Most of those were relaxed by a learned potential and then loosely by DFT, which in a few left the potential's cell as it was.", "In our tests the cohesive energies of 22 transition metals missed by 0.4 eV per atom on average, and a compound carries its elements' errors in proportion.", "A label such as Sr1 counts that element's sites, in the structure's order.", "Our list of phases has no other structure of this formula, so none was compared.", "r²SCAN+rVV10 puts Cu's and Ag's filled d levels too high, so such a compound's gap is typically 0.6 to 1.1 eV too narrow, and can close."], "values": {"formation_energy_eV_per_atom": -1.842, "energy_above_hull_meV_per_atom": 77, "cohesive_energy_eV_per_atom": 4.62, "band_gap_eV": 1.02, "gap_is_direct": false, "least_direct_gap_eV": 1.52, "density_g_per_cm3": 5.31, "volume_Å3_per_atom": 26.9, "magnetic_order": "none", "dimensions_of_bonding": 3, "is_polar": false, "nearest_neighbours_Å": {"Y–Se": 2.87, "Ag–Se": 2.93, "Sr–Se": 3.03}, "neighbours": {"Ag": "6 Se (4 at 2.93 and 2 at 2.98 Å) [AgSe₆ octahedron, angles 85 to 95°]", "Sr1": "6 Se (4 at 3.09 and 2 at 3.13 Å) [SrSe₆ octahedron, angles 87 to 93°]", "Sr2": "6 Se (2 at 3.03 and 4 at 3.07 Å) [SrSe₆ octahedron, angles 86 to 94°]", "Y": "6 Se (2 at 2.87 and 4 at 2.90 Å) [YSe₆ octahedron, angles 86 to 94°]", "Se1": "2 Y at 2.90 Å, 1 Ag at 2.98 Å and 3 Sr (1 at 3.03 and 2 at 3.09 Å)", "Se2": "1 Y at 2.87 Å, 2 Ag at 2.93 Å and 3 Sr (2 at 3.07 and 1 at 3.13 Å)"}, "lowest_mixture_of_other_formulas": [{"formula": "SrYAgSe3", "space_group": "P2_1/m", "share_of_atoms": 0.75, "formation_energy_eV_per_atom": -1.763, "structure_is_from": "Alexandria"}, {"formula": "SrSe", "space_group": "Fm-3m", "share_of_atoms": 0.25, "formation_energy_eV_per_atom": -2.388, "structure_is_from": "the Materials Project"}], "energy_above_that_mixture_meV_per_atom": 77}, "structure": {"cell": {"a": 7.297, "b": 4.254, "c": 7.368, "beta": 109.83}, "sites": [["Ag", "1a", 0, 0, 0], ["Sr", "1e", 0.5, 0.5, 0], ["Sr", "1g", 0.5, 0, 0.5], ["Y", "1f", 0, 0.5, 0.5], ["Se", "2m", 0.2319, 0, 0.7361], ["Se", "2n", 0.2276, 0.5, 0.249]], "relaxed_in": "r²SCAN+rVV10", "before_relaxation": {"source": "a calculated one from the Alexandria database", "space_group": "P2/m", "cell": {"a": 7.36, "b": 4.293, "c": 7.472, "beta": 110.08}, "sites": [["Ag", "1a", 0, 0, 0], ["Sr", "1e", 0.5, 0.5, 0], ["Sr", "1g", 0.5, 0, 0.5], ["Y", "1f", 0, 0.5, 0.5], ["Se", "2m", 0.2329, 0, 0.7343], ["Se", "2n", 0.2258, 0.5, 0.249]]}}, "notes_on_the_results": {"notes": ["Through its 6 Se, Ag shares edges with 2 Ag, 6 Sr and 4 Y, and corners with 6 Sr. Through its 6 Se, Sr1 shares edges with 4 Ag, 6 Sr and 2 Y, and corners with 6 Y. Through its 6 Se, Sr2 shares edges with 2 Ag, 6 Sr and 4 Y, and corners with 6 Ag. Through its 6 Se, Y shares edges with 4 Ag, 6 Sr and 2 Y, and corners with 6 Sr.", "The formation energy is relative to fcc Ag, fcc Sr (ferromagnetic in r²SCAN+rVV10, unlike the real metal; the moments lower that metal by about 8 meV per Sr atom), hcp Y (ferromagnetic in r²SCAN+rVV10, unlike the real metal; the moments lower that metal by about 40 meV per Y atom) and trigonal Se.", "No moments survive from a start with parallel spins.", "The band gap is indirect, from the zone-boundary point k = (0, 0, 0.5) to Γ. The least direct gap lies at a point near k = (0.1, 0, −0.25). Here k is in the reciprocal axes of the conventional cell."], "on_the_method": {"known_error": "On compounds with a large volume per atom in our tests, it missed measured formation enthalpies by 0.06 eV per atom and volumes by 1.7% on average. Its competing phases and elements may have used any of our builds. Put on one zero, their energies agreed within 0.13 meV per atom in nine of ten, but about one magnetic run in fifty ended in another state."}}, "run_times": {"relaxation_and_ground_state": ["The learned potential PET-MAD, first guess at the structure, which DFT may not use (8 atoms): 14 s on 4 vCPUs (AMD EPYC).", "r²SCAN+rVV10 single point, 2 runs (8 atoms): 13 s (48 k-points, spin-polarised) and 15 s (180 k-points) on 4 vCPUs (AMD EPYC).", "r²SCAN+rVV10 relaxation (8 atoms, 48 k-points, 5 steps): 13 s on 4 vCPUs (AMD EPYC).", "r²SCAN+rVV10 single point with band energies (8 atoms, 48 k-points, bands at 115 k-points): 9 s on 16 vCPUs (AMD EPYC).", "r²SCAN+rVV10 single point with band energies, 3 runs (8 atoms, 48 k-points): from 10 s (bands at 22 k-points) to 11 s (bands at 11 k-points) on 4 vCPUs (AMD EPYC), summing to 32 s.", "Together these used 8.2 vCPU-minutes."]}}